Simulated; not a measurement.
{"formula": "GaUCl6", "space_group": "C2/m", "property": "electric field gradients and quadrupole couplings", "method": {"name": "r²SCAN+rVV10", "program": "dft", "known_error": "In our tests on 74 crystals, none a known magnet or with a U, 83 quadrupole couplings lay typically 10% from the measured ones, but small ones can be far off, and in four salts with nearly degenerate d orbitals Fe's Mössbauer splittings were mostly 1.6 to 3 times too large."}, "notes": ["The gradients are for atoms at rest. Vzz is the tensor's principal value of largest size. A coupling is the size of eQVzz/h, for the isotope's tabulated quadrupole moment Q (Stone, IAEA, INDC(NDS)-0833, 2021). A site's number counts its element's sites in the structure's order.", "Spin–orbit coupling is left out, which can move the gradients at and beside U. In our tests it moved some heavy elements' by next to nothing, and Bi's in Bi₂Se₃ by over half.", "The gradients are those of the magnetic state, whose order, uneven filling of the orbitals or slight distortion can give a site a gradient or an asymmetry that the structure's symmetry forbids. Where it makes a site's atoms differ, the largest is given. An NQR line leaves out the hyperfine field of that order, which would split it.", "The remaining notes are on the crystal's structure and ground state.", "A partly filled 5f shell has several states in r²SCAN, and a calculation can end in one that is up to 0.1 eV per atom above the lowest, with another gap and another ranking of the magnetic orders. In our tests against measurement, r²SCAN bound uranium's fluorides and chlorides too strongly, by 0.06 to 0.24 eV per atom, and most at its highest valences.", "The ground state's moments on uranium are the spins alone, without the orbital moments that spin–orbit coupling brings. The real moments on uranium, and their order, may be quite different, or they may vanish.", "r²SCAN puts the filled 5f levels of uranium too high and the empty ones too low, so the real gap may be much wider than r²SCAN's, as it was by 1.5 to 2 eV in our tests of three dioxides.", "With spin–orbit coupling a gap in r²SCAN+rVV10 is usually too narrow, so it needn't be nearer the real one than the gap without.", "r²SCAN+rVV10 can choose the wrong magnetic order, or give one to a crystal that really has none."], "caution": "Some of these results are doubtful; see the notes after them.", "structure": {"cell": {"a": 6.938, "b": 10.63, "c": 6.663, "beta": 104.55}, "sites": [["Ga", "2a", 0, 0, 0], ["U", "2d", 0, 0.5, 0.5], ["Cl", "4i", 0.2397, 0, 0.7054], ["Cl", "8j", 0.1996, 0.336, 0.7419]], "relaxed_in": "r²SCAN+rVV10", "starting_structure": "a calculated one from the Alexandria database"}, "values": {"sites": {"Ga": {"Vzz_1e21_V_per_m2": -1.15, "asymmetry": 0.1, "isotope": "69Ga", "quadrupole_coupling_size_MHz": 4.76, "highest_NQR_line_MHz": 2.38}, "U": {"Vzz_1e21_V_per_m2": null}, "Cl1": {"Vzz_1e21_V_per_m2": 8.25, "asymmetry": 0.05, "Vzz_axis": "towards a neighbouring U", "isotope": "35Cl", "quadrupole_coupling_size_MHz": 16.3, "highest_NQR_line_MHz": 8.16}, "Cl2": {"Vzz_1e21_V_per_m2": -4.49, "asymmetry": 0.85, "Vzz_axis": "at 89° to its shortest bond (to U)", "isotope": "35Cl", "quadrupole_coupling_size_MHz": 8.87, "highest_NQR_line_MHz": 4.94}}}, "ground_state": {"method": "r²SCAN+rVV10", "program": "dft", "energy_above_hull_meV_per_atom": 160, "magnetic_order": "antiferromagnetic"}, "notes_on_the_results": {"notes": ["In 10²¹ V/m², Vzz comes out as −11.4 (asymmetry 0.43) at U. That isn't given as a value, since the f shell may be partly filled, and this calculation can't be relied on for which of its orbitals are filled.", "By Löwdin's projections, Cl1's p orbital along the axis of Vzz holds 1.62 electrons, and the two across it 1.81 each on average; Cl2's p orbital along the axis of Vzz holds 1.81 electrons, and the two across it 1.71 each on average. These counts move charge from anions to cations, so they compare only between sites with like neighbours, and to about 0.03 electron. In our tests an imbalance of under 0.2 electron followed the gradient poorly.", "Where the asymmetry is near 1, Vzz's sign and axis say little."]}, "run_times": {"this_property": ["r²SCAN+rVV10 single point with electric field gradients (16 atoms, 90 k-points, spin-polarised): 71 s on 16 vCPUs (Intel Xeon).", "r²SCAN+rVV10 single point (16 atoms, 90 k-points, spin-polarised): 67 s on 16 vCPUs (Intel Xeon).", "Together these used 37 vCPU-minutes."]}}